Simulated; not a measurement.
{"material": "amorphous Ge₂₇Se₇₃", "nominal_atomic_percent": {"Ge": 27.0, "Se": 73.0}, "how_its_cells_were_made": "A learned potential (a NEP) cooled 6 melts of about 100 atoms (starting temperature 1200 K) at 0.7 K/ps, under 0.3 GPa, and another, PET-MAD, annealed them. VASP, in r²SCAN+rVV10 without spin, then relaxed each glass's atoms and volume at 0 K. The melts were cooled under a load, which was chosen to bring six trial glasses near their measured densities. So fast a quench leaves more disorder than a real glass has, and the composition may really crystallise or unmix.", "cell": "Number 2 of 6. One cell's values scatter about the glass's.", "atoms_in_the_cell": {"Ge": 27, "Se": 73}, "structure": {"method": "A learned potential's quench, last relaxed in r²SCAN+rVV10 by our DFT code.", "cubic_cell_side_angstrom": 14.625, "positions_angstrom": {"Ge": [[0.42, 5.62, 13.49], [4.35, 1.2, 14.59], [12.67, 3.11, 12.19], [9.73, 14.2, 8.81], [8.54, 4.14, 5.16], [11.96, 1.04, 10.15], [3.04, 4.11, 6.53], [7.76, 13.01, 3.01], [13.96, 11.11, 1.34], [6.66, 0.58, 10.59], [1.7, 7.72, 10.99], [9.87, 5.01, 13.57], [0.86, 4.64, 4.05], [1.84, 13.0, 0.01], [2.39, 10.17, 5.26], [13.53, 9.29, 3.66], [10.28, 12.57, 5.62], [9.96, 4.1, 1.86], [7.76, 10.18, 0.5], [9.79, 8.25, 9.83], [10.08, 1.14, 3.98], [10.97, 8.91, 6.5], [3.05, 0.55, 11.07], [8.58, 6.44, 7.17], [8.88, 10.33, 11.91], [4.59, 1.1, 7.76], [4.75, 12.68, 5.38]], "Se": [[4.88, 13.69, 11.04], [10.99, 5.97, 0.84], [6.77, 5.15, 6.36], [1.07, 2.29, 3.68], [10.11, 10.61, 0.32], [2.74, 12.3, 4.22], [6.84, 2.26, 12.23], [0.89, 7.23, 8.81], [1.96, 12.18, 12.39], [6.68, 1.85, 8.61], [9.12, 11.32, 3.98], [11.49, 2.91, 3.24], [2.17, 5.55, 11.88], [3.06, 5.46, 4.59], [13.07, 12.65, 14.4], [3.01, 2.1, 12.86], [8.69, 10.34, 9.54], [6.8, 9.9, 12.95], [9.36, 2.91, 14.54], [1.49, 6.41, 0.84], [0.8, 3.28, 6.97], [13.12, 8.91, 1.33], [5.18, 7.98, 1.69], [2.02, 10.64, 7.57], [1.77, 2.68, 1.49], [8.47, 1.83, 5.58], [7.94, 6.23, 12.97], [10.38, 5.18, 6.24], [2.84, 1.93, 9.14], [10.19, 1.89, 8.8], [8.38, 6.37, 9.52], [7.97, 4.72, 2.96], [11.94, 13.44, 9.29], [5.71, 10.62, 6.13], [14.06, 3.51, 14.03], [3.9, 5.07, 8.53], [1.07, 13.88, 11.07], [4.13, 2.98, 1.54], [4.34, 2.25, 5.74], [9.81, 12.13, 13.16], [6.61, 0.78, 14.02], [1.09, 8.49, 4.24], [4.54, 13.36, 7.65], [8.52, 13.23, 7.04], [3.55, 9.21, 10.96], [8.62, 8.69, 6.31], [6.12, 14.25, 4.21], [4.5, 9.08, 4.85], [10.36, 8.45, 12.12], [4.67, 7.3, 7.93], [3.66, 13.92, 1.16], [8.42, 13.62, 10.72], [14.19, 5.04, 5.99], [0.15, 9.36, 8.15], [11.73, 7.86, 8.49], [5.28, 7.84, 10.09], [9.11, 0.12, 2.06], [11.95, 7.8, 4.64], [4.81, 6.85, 14.24], [1.68, 10.89, 1.05], [0.23, 8.89, 12.45], [14.38, 5.87, 2.35], [11.69, 14.38, 5.03], [14.56, 14.33, 0.46], [13.45, 11.64, 3.63], [11.79, 11.13, 6.76], [13.75, 2.61, 10.11], [6.25, 5.05, 14.24], [11.12, 4.81, 11.57], [13.38, 7.07, 12.59], [11.56, 1.04, 12.49], [7.49, 8.24, 1.85], [6.51, 12.05, 1.26]]}}, "density": {"method": "The volume that VASP's r²SCAN+rVV10 gave after the learned potential's quench.", "known_error": "It was about 4% under the measured density in 32 chalcogenide glasses and films.", "g_per_cm3": 4.1}, "thermal_conductivity": {"method": "Calculated by the harmonic theory of Allen and Feldman, in r²SCAN+rVV10 without spin, by our plane-wave PAW DFT code. That relaxed the cell's atoms again at its volume, to 0.003 eV/Å, and found its force constants by perturbation theory, at 300 eV and Γ. They were interpolated to 4×4×4 wavevectors, with the long-ranged forces of the Born charges. A mode's diffusivity sums its couplings to the others by the heat flux, and we gave that sum's delta function a Gaussian's standard deviation of 0.4 meV, which is four spacings of the lower half of the modes. The modes have Bose–Einstein statistics, and the structure is frozen at every temperature. Anharmonicity, the long free paths of sound waves, any electrons' heat and a film's interfaces are left out.", "known_error": "It usually reads low, and it failed its check on changes. For about 35 chalcogenide glasses and films at room temperature, it gave a median of about 0.75 of the measured value, and 0.6 to 1.15 for eight in ten. Most bulk selenides read about 0.7, as did Ge₂Sb₂Te₅, the best-measured film, while one laboratory's films and two Te-rich glasses mostly read high. It followed the changes among bulk Ge–Ga–Se glasses, but among like tellurides it did worse than assuming none. Other temperatures are unchecked, and many such glasses soften or crystallise below 600 K.", "at_300_k_w_per_m_k": 0.146, "along_x_y_and_z_at_300_k_w_per_m_k": [0.104, 0.141, 0.193], "by_temperature_w_per_m_k": {"100 K": 0.127, "150 K": 0.137, "200 K": 0.142, "250 K": 0.145, "300 K": 0.146, "400 K": 0.148, "500 K": 0.148, "600 K": 0.149}}, "dielectric_response": {"method": "Perturbation theory in r²SCAN+rVV10 by our DFT code, on one shifted k-point, with the ions' part from the harmonic modes at Γ. One soft mode can dominate that part in a cell.", "known_error": "These weren't checked against measurements, and defect levels in a quenched cell's gap can inflate them. In 99 chalcogenide cells the electronic constant was a median 6% above that of a method in VASP, and the static one 9%.", "electronic_dielectric_constant": 5.92, "static_dielectric_constant": 7.79, "mean_born_charges_e": {"Ge": 2.4, "Se": -0.89}}, "run_times": ["r²SCAN+rVV10 relaxation, perturbation theory with a field and Allen–Feldman sums in our DFT code (100 atoms): 1,026 s on 16 vCPUs (AMD EPYC)."]}